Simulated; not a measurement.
{"material": "Hf0.5Zr0.5O2 with Al on 6.25% of the cation sites and compensating vacancies on 1.56% of the O sites, as a (001) film at -3% biaxial strain", "series": ["Hf0.5Zr0.5O2 with 2 Al on cation sites and 1 anion vacancy, in a cell of 32 formula units, as a (001) film: the strain changes", "Fluorite oxides with 2 Al on cation sites and 1 anion vacancy, in a cell of 32 formula units, as a (001) film at -3% strain: the host changes", "Hf0.5Zr0.5O2 with 2 X on cation sites and 1 anion vacancy, in a cell of 32 formula units, as a (001) film at -3% strain: the element X changes"], "method": "Plane-wave PAW DFT in our DFT code, with static nuclei, in a neutral periodic cell of 32 formula units, Hf15Zr15Al2O63. Structures were searched with the learned potential PET-MAD, which also proposed the steps, and relaxed on r²SCAN+rVV10's forces at the k-point (¼, ¼, ¼). Values in r²SCAN, PBEsol and LDA are each relaxed again in that functional, on its own lattice, and HSE06's are single points on the r²SCAN+rVV10 structures. Energies, gaps and charges are taken on four k-points that include Γ, after a search for lower electronic states, which also tries spin in the main method, and in the others if the gap is narrow. A gap is between the last filled and the first empty level there, a defect's included. The smooth cutoff is centred at 570 eV, or 510 eV in HSE06. The film is a bulk cell with no surfaces, whose plane is held at this strain from the same composition's stress-free polar phase (positive is tensile). It can stretch and shear out of that plane. The polar phase's long axis is a, its polar and spacer layers alternate along b, and its polar axis is c. Space groups are those of the pure oxides. Each phase was tested for a plateau by relaxing its atoms further, towards 0.001 eV/Å, and then its cell if they moved, and any fall of over 0.5 meV per formula unit was kept. The cations are in one fixed quasi-random arrangement. Coordinations are Hoppe's effective ones, with their weighted bond lengths. PET-MAD tried each compensating vacancy or guest anion on each site in turn, separately in each stress-free phase. The search for the tetragonal phase leans against forms in which Hf and Zr lose their eighth bond, and of two searches for a sevenfold phase, one that keeps it whole is preferred to one that half collapses. Each rival phase is clamped to the same plane, in the lowest of the orientations that fit it best. The polar phase has the film's named orientation, and is listed again in its own lowest one, which is the fair match for its rivals. Lattices are in the first one's axes. The orientations that are tried follow the pure phase's shape and symmetry, so with dopants or vacancies an untried one can lie lower. The other methods keep the main one's orientations, which needn't be their lowest, as the functionals differ in how far they favour a denser one. A phase that wasn't found may last in an orientation that fits less well. Two cells' levels are lined up by the mean electrostatic potential at their O atoms. There is no vibrational, surface or interface energy.", "known_errors": ["The checks against measurements give mean differences, for r²SCAN+rVV10 unless another method is named. Our marks were set beforehand. A value's is in brackets, and changes between compositions or stresses have to be within 50% of their size, with 80% going the right way.", "The polar phase's lattice constants, against measured ones of HfO2 with Ce, Y or Zr and of ZrO2: 0.6% off on 16 values (mark 1%). This met our marks.", "The HSE06 gap, against a film of Hf0.5Zr0.5O2: 6% too high on 1 value (mark 10%). This met our marks.", "The tetragonal phase's energy over the monoclinic's at 0 K, against the heats of that change in hot HfO2 and ZrO2: 28% too high on 2 values (mark 30%); the change is 98% off. This missed our marks.", "Whether the dopants with which one lab found a high remanent polarisation (Y, La, Sr, Ba, Nd, Sm and Er) favour polar over monoclinic HfO2, at 6.25%, more than those with a low one (Al, Ga, In, Mg, Co and Ni): 42 of 42 pairs go the right way. This met our marks. The order within either group wasn't tested.", "Which way HfO2's phases move with more Y, Sr, Ba, Mg or Ce, against experiment: 5 of 6 go the right way. This met our marks. The wrong one is Mg's.", "Other dopants weren't checked, nor the effects of vacancies or strain.", "VASP's r²SCAN+rVV10 differs by 6% on 23 energies (of 36 meV per formula unit on average).", "In undoped crystals, on 33 energies (of 47 meV per formula unit on average), the differences from the RPA are 6% for r²SCAN+rVV10, 33% for r²SCAN, 13% for PBEsol, 35% for LDA and 50% for HSE06.", "A doped cell's stress-free phases are searched twice, the second time harder. So a lower form may remain.", "Another quasi-random arrangement of the dopants changed 84 energies between phases by 24% on average, and 28 meV per formula unit at most."], "doubts": ["Some of these results are doubtful; see the notes after them."], "energy_over_the_polar_phase_meV_per_formula_unit": {"monoclinic (P2₁/c)": {"r²SCAN+rVV10": -28.2, "r²SCAN": -43.4, "PBEsol": -42.1, "LDA": -28.4, "HSE06": -51.2, "methods_agree_on_the_sign": "yes"}, "antipolar orthorhombic (Pbca)": {"r²SCAN+rVV10": -67.5, "r²SCAN": -59.5, "PBEsol": -64.0, "LDA": -70.8, "HSE06": -62.3, "methods_agree_on_the_sign": "yes"}, "tetragonal (P4₂/nmc)": {"r²SCAN+rVV10": -22.0, "r²SCAN": -22.7, "PBEsol": -19.9, "LDA": -28.3, "HSE06": -27.1, "methods_agree_on_the_sign": "yes"}, "best-oriented polar": {"r²SCAN+rVV10": -56.7, "r²SCAN": -54.3, "PBEsol": -54.4, "LDA": -58.1, "HSE06": -60.8, "methods_agree_on_the_sign": "yes"}}, "lowest_of_these": {"r²SCAN+rVV10": "antipolar", "r²SCAN": "antipolar", "PBEsol": "antipolar", "LDA": "antipolar", "HSE06": "antipolar or best-oriented polar (within 2 meV)"}, "changes": {"from": "Hf0.5Zr0.5O2 with Al on 6.25% of the cation sites and compensating vacancies on 1.56% of the O sites, as a (001) film at 0% biaxial strain", "the monoclinic (P2₁/c) phase's energy over that of the polar phase in the film's named orientation, in meV per formula unit": {"r²SCAN+rVV10": -4.6, "r²SCAN": -6.8, "PBEsol": -1.1, "LDA": 1.5, "HSE06": -4.7, "methods_agree_on_the_sign": "too close to tell"}, "the antipolar orthorhombic (Pbca) phase's energy over that of the polar phase in the film's named orientation, in meV per formula unit": {"r²SCAN+rVV10": -68.5, "r²SCAN": -66.1, "PBEsol": -65.6, "LDA": -69.6, "HSE06": -72.7, "methods_agree_on_the_sign": "yes"}, "the tetragonal (P4₂/nmc) phase's energy over that of the polar phase in the film's named orientation, in meV per formula unit": {"r²SCAN+rVV10": -35.8, "r²SCAN": -34.5, "PBEsol": -32.9, "LDA": -37.8, "HSE06": -40.3, "methods_agree_on_the_sign": "yes", "note": "In the other case the tetragonal cell has lost many of its eighth bonds."}, "the best-oriented polar phase's energy over that of the polar phase in the film's named orientation, in meV per formula unit": {"r²SCAN+rVV10": -56.7, "r²SCAN": -54.3, "PBEsol": -54.4, "LDA": -58.1, "HSE06": -60.8, "methods_agree_on_the_sign": "yes"}, "the polar phase's gap, in eV": {"r²SCAN+rVV10": 0.12, "r²SCAN": 0.1, "PBEsol": 0.08, "LDA": 0.07, "HSE06": 0.13, "methods_agree_on_the_sign": "yes"}, "the polar phase's last filled and first empty levels, in eV": {"HSE06": [0.14, 0.26]}}, "phases": {"polar orthorhombic (Pca2₁)": {"search": "PET-MAD relaxed 17 starts, of which 17 kept this phase, and r²SCAN+rVV10 refined 1.", "r²SCAN+rVV10": {"a_b_c_A": [5.083, 4.868, 5.148], "angles_deg": [90.3, 90.5, 90.0], "volume_per_cation_site_A3": 31.85, "by_element": {"Al": {"coordination": 5.3, "bond_A": 1.908, "bader_charge_e": 2.6}, "Hf": {"coordination": 6.7, "bond_A": 2.108, "bader_charge_e": 2.72}, "Zr": {"coordination": 6.6, "bond_A": 2.115, "bader_charge_e": 2.68}, "O": {"coordination": 3.3, "bond_A": 2.095, "bader_charge_e": -1.37}}, "mean_anion_shifts_from_fluorite_A": {"tetragonal_along_a": 0.325, "polar_along_c": 0.262, "antipolar_along_c": 0.268}, "mean_stress_in_the_plane_GPa": -14.6, "rms_shift_from_the_pure_phase_A": 0.16}, "r²SCAN": {"a_b_c_A": [5.103, 4.879, 5.159], "angles_deg": [90.3, 90.5, 90.0]}, "PBEsol": {"a_b_c_A": [5.073, 4.864, 5.144], "angles_deg": [90.4, 90.6, 90.0]}, "LDA": {"a_b_c_A": [5.023, 4.828, 5.108], "angles_deg": [90.4, 90.6, 90.0]}, "gap_eV": {"r²SCAN+rVV10": 4.17, "r²SCAN": 4.17, "PBEsol": 3.68, "LDA": 3.68, "HSE06": 5.3}, "lowest_sites_found": [{"what": "anion vacancy", "bonded_sites": ["Al", "Zr", "Zr"], "nearest_dopant_A": 2.1}]}, "monoclinic (P2₁/c)": {"search": "PET-MAD relaxed 20 starts, of which 20 kept this phase, and r²SCAN+rVV10 refined 4.", "r²SCAN+rVV10": {"a_b_c_A": [5.083, 4.868, 5.388], "angles_deg": [97.3, 90.2, 90.0], "volume_per_cation_site_A3": 33.06, "by_element": {"Al": {"coordination": 5.3, "bond_A": 1.911, "bader_charge_e": 2.59}, "Hf": {"coordination": 6.5, "bond_A": 2.099, "bader_charge_e": 2.71}, "Zr": {"coordination": 6.4, "bond_A": 2.104, "bader_charge_e": 2.67}, "O": {"coordination": 3.3, "bond_A": 2.088, "bader_charge_e": -1.36}}, "mean_stress_in_the_plane_GPa": -12.6}, "r²SCAN": {"a_b_c_A": [5.103, 4.879, 5.412], "angles_deg": [97.4, 90.2, 90.0]}, "PBEsol": {"a_b_c_A": [5.073, 4.864, 5.39], "angles_deg": [97.6, 90.2, 90.0]}, "LDA": {"a_b_c_A": [5.023, 4.828, 5.342], "angles_deg": [97.6, 90.2, 90.0]}, "gap_eV": {"r²SCAN+rVV10": 4.18, "r²SCAN": 4.2, "PBEsol": 3.62, "LDA": 3.6, "HSE06": 5.3}, "last_filled_and_first_empty_levels'_shifts_from_the_polar_phase_eV": {"HSE06": [-0.04, -0.04]}, "lowest_sites_found": [{"what": "anion vacancy", "bonded_sites": ["Al", "Hf", "Zr"], "nearest_dopant_A": 2.0}]}, "antipolar orthorhombic (Pbca)": {"search": "PET-MAD relaxed 17 starts, of which 17 kept this phase, and r²SCAN+rVV10 refined 1.", "r²SCAN+rVV10": {"a_b_c_A": [5.083, 4.868, 5.258], "angles_deg": [90.5, 90.0, 90.0], "volume_per_cation_site_A3": 32.53, "by_element": {"Al": {"coordination": 4.9, "bond_A": 1.907, "bader_charge_e": 2.59}, "Hf": {"coordination": 6.8, "bond_A": 2.125, "bader_charge_e": 2.72}, "Zr": {"coordination": 6.6, "bond_A": 2.133, "bader_charge_e": 2.68}, "O": {"coordination": 3.3, "bond_A": 2.111, "bader_charge_e": -1.37}}, "mean_stress_in_the_plane_GPa": -3.7}, "r²SCAN": {"a_b_c_A": [5.103, 4.879, 5.267], "angles_deg": [90.5, 90.1, 90.0]}, "PBEsol": {"a_b_c_A": [5.073, 4.864, 5.253], "angles_deg": [90.6, 89.9, 90.0]}, "LDA": {"a_b_c_A": [5.023, 4.828, 5.215], "angles_deg": [90.6, 89.9, 90.0]}, "gap_eV": {"r²SCAN+rVV10": 4.12, "r²SCAN": 4.18, "PBEsol": 3.6, "LDA": 3.55, "HSE06": 5.27}, "last_filled_and_first_empty_levels'_shifts_from_the_polar_phase_eV": {"HSE06": [-0.1, -0.14]}, "lowest_sites_found": [{"what": "anion vacancy", "bonded_sites": ["Al", "Zr", "Zr"], "nearest_dopant_A": 2.1}]}, "tetragonal (P4₂/nmc)": {"search": "PET-MAD relaxed 17 starts, of which 17 kept this phase, and r²SCAN+rVV10 refined 1.", "r²SCAN+rVV10": {"a_b_c_A": [5.083, 4.868, 5.256], "angles_deg": [87.4, 89.5, 90.0], "volume_per_cation_site_A3": 32.48, "by_element": {"Al": {"coordination": 4.0, "bond_A": 1.787, "bader_charge_e": 2.59}, "Hf": {"coordination": 6.2, "bond_A": 2.1, "bader_charge_e": 2.72}, "Zr": {"coordination": 6.5, "bond_A": 2.129, "bader_charge_e": 2.69}, "O": {"coordination": 3.1, "bond_A": 2.089, "bader_charge_e": -1.37}}, "mean_stress_in_the_plane_GPa": -8.9, "rms_shift_from_the_pure_phase_A": 0.23, "share_of_Hf_and_Zr_with_eight_bonds_of_those_that_vacancies_allow": 0.65}, "r²SCAN": {"a_b_c_A": [5.103, 4.879, 5.288], "angles_deg": [86.8, 89.3, 90.0]}, "PBEsol": {"a_b_c_A": [5.073, 4.864, 5.249], "angles_deg": [86.9, 89.4, 90.0]}, "LDA": {"a_b_c_A": [5.023, 4.828, 5.156], "angles_deg": [88.9, 89.7, 90.0]}, "gap_eV": {"r²SCAN+rVV10": 4.48, "r²SCAN": 4.49, "PBEsol": 3.99, "LDA": 4.04, "HSE06": 5.61}, "last_filled_and_first_empty_levels'_shifts_from_the_polar_phase_eV": {"HSE06": [-0.22, 0.09]}, "lowest_sites_found": [{"what": "anion vacancy", "bonded_sites": ["Al", "Hf", "Hf", "Hf"], "nearest_dopant_A": 2.3}]}, "best-oriented polar": {"search": "PET-MAD relaxed 18 starts, of which 18 kept this phase, and r²SCAN+rVV10 refined 1.", "r²SCAN+rVV10": {"a_b_c_A": [5.083, 4.868, 5.296], "angles_deg": [89.9, 90.2, 90.0], "volume_per_cation_site_A3": 32.76, "by_element": {"Al": {"coordination": 5.1, "bond_A": 1.901, "bader_charge_e": 2.59}, "Hf": {"coordination": 6.6, "bond_A": 2.118, "bader_charge_e": 2.72}, "Zr": {"coordination": 6.5, "bond_A": 2.126, "bader_charge_e": 2.68}, "O": {"coordination": 3.3, "bond_A": 2.105, "bader_charge_e": -1.37}}, "mean_stress_in_the_plane_GPa": -4.9}, "r²SCAN": {"a_b_c_A": [5.103, 4.879, 5.315], "angles_deg": [89.9, 90.2, 90.0]}, "PBEsol": {"a_b_c_A": [5.073, 4.864, 5.287], "angles_deg": [90.0, 90.3, 90.0]}, "LDA": {"a_b_c_A": [5.023, 4.828, 5.238], "angles_deg": [89.9, 90.4, 90.0]}, "gap_eV": {"r²SCAN+rVV10": 4.04, "r²SCAN": 4.07, "PBEsol": 3.59, "LDA": 3.59, "HSE06": 5.16}, "last_filled_and_first_empty_levels'_shifts_from_the_polar_phase_eV": {"HSE06": [-0.18, -0.32]}}, "non-polar orthorhombic (Pbcn)": {"not_found": "It wasn't found without stress, so it wasn't tried as a film."}}, "r²SCAN+rVV10_structure_of_the_polar_phase": {"cell_A": [[10.166, 0.0, 0.0], [0.0, 9.737, 0.0], [-0.098, -0.058, 10.296]], "fractional_positions": {"Al": "0.9990 0.0102 0.0067; 0.2170 0.4945 0.2705", "Hf": "0.0174 0.0086 0.5021; 0.9872 0.2322 0.7593; 0.0148 0.5066 0.5015; 0.9975 0.7455 0.2483; 0.2664 0.2399 0.5007; 0.2649 0.7311 0.4856; 0.4798 0.2505 0.2506; 0.4830 0.2471 0.7512; 0.5240 0.5131 0.9951; 0.5157 0.5103 0.4931; 0.4881 0.7370 0.2467; 0.7319 0.0115 0.7495; 0.7665 0.2386 0.9988; 0.7669 0.2385 0.5012; 0.7746 0.7479 0.9997", "Zr": "0.9845 0.2390 0.2501; 0.0213 0.5092 0.0060; 0.9827 0.7449 0.7502; 0.2313 0.0109 0.2444; 0.2461 0.0064 0.7473; 0.2601 0.2474 0.0098; 0.2321 0.5116 0.7460; 0.2676 0.7320 0.0145; 0.5098 0.0139 0.9964; 0.5149 0.0086 0.4959; 0.4793 0.7395 0.7413; 0.7324 0.0122 0.2451; 0.7404 0.5102 0.2486; 0.7357 0.5107 0.7477; 0.7672 0.7402 0.4961", "O": "0.1261 0.1474 0.1298; 0.1191 0.1428 0.3803; 0.1347 0.1481 0.6320; 0.1130 0.0961 0.8907; 0.0666 0.4111 0.1904; 0.1849 0.4092 0.4333; 0.0616 0.4097 0.6849; 0.1830 0.4089 0.9212; 0.1491 0.6281 0.1388; 0.1177 0.6340 0.3728; 0.1297 0.6484 0.6225; 0.1225 0.6601 0.8820; 0.0837 0.8945 0.1293; 0.1734 0.8974 0.4071; 0.0723 0.9102 0.6787; 0.3793 0.1104 0.1263; 0.3672 0.1009 0.3744; 0.3828 0.1044 0.6262; 0.3612 0.1213 0.8749; 0.3112 0.3550 0.1892; 0.4372 0.3331 0.4363; 0.3151 0.3408 0.6791; 0.4360 0.3434 0.9349; 0.3990 0.6180 0.1094; 0.3625 0.5921 0.3564; 0.3784 0.6006 0.6147; 0.3722 0.6068 0.8701; 0.3253 0.8449 0.1780; 0.4337 0.8318 0.4259; 0.3150 0.8394 0.6584; 0.3793 0.8708 0.9048; 0.6272 0.1516 0.1219; 0.6189 0.1501 0.3725; 0.6304 0.1492 0.6249; 0.6147 0.1482 0.8743; 0.5665 0.4174 0.1817; 0.6874 0.4133 0.4351; 0.5640 0.4170 0.6811; 0.6924 0.4141 0.9301; 0.6443 0.6491 0.1232; 0.6200 0.6455 0.3719; 0.6280 0.6499 0.6204; 0.6203 0.6549 0.8729; 0.5677 0.9090 0.1707; 0.6825 0.9117 0.4269; 0.5624 0.9142 0.6812; 0.6723 0.9093 0.9282; 0.8839 0.0952 0.1179; 0.8692 0.0992 0.3757; 0.8831 0.1001 0.6262; 0.8622 0.1056 0.8746; 0.8150 0.3343 0.1797; 0.9340 0.3346 0.4344; 0.8176 0.3329 0.6879; 0.9442 0.3313 0.9395; 0.8923 0.6100 0.1266; 0.8733 0.6035 0.3742; 0.8796 0.6020 0.6247; 0.8730 0.6067 0.8782; 0.8251 0.8413 0.1832; 0.9363 0.8385 0.4285; 0.8145 0.8401 0.6784; 0.9361 0.8570 0.9258"}}, "notes_on_the_results": {"doubts": ["The cell that is listed as tetragonal is so only on average. It has distorted with the cell's own period, and only 65% of the Hf and Zr that could have eight bonds keep them. An undistorted tetragonal phase would lie higher."]}, "run_times": ["one phase's search with PET-MAD, and its r²SCAN+rVV10 relaxations in our DFT code, 5 runs (95 atoms): 831 to 2,025 s each on 4 vCPUs (AMD EPYC).", "one phase's search with PET-MAD, and its r²SCAN+rVV10 relaxations in our DFT code, 5 runs (95 atoms): 923 to 1,705 s each on 8 vCPUs (AMD EPYC).", "tighter r²SCAN+rVV10 relaxations of the phases in our DFT code, 6 runs (95 atoms): 50 to 149 s each on 8 vCPUs (AMD EPYC, Intel Xeon).", "one phase's r²SCAN+rVV10 relaxations in our DFT code as a clamped film, with starts and steps from PET-MAD, 5 runs (95 atoms): 152 to 434 s each on 8 vCPUs (AMD EPYC, Intel Xeon).", "r²SCAN+rVV10 single points in our DFT code, with a search for lower electronic states and Bader charges (95 atoms): 2,877 s on 8 vCPUs (Intel Xeon).", "the phases, bands and saddle relaxed again in r²SCAN, in our DFT code, with steps from PET-MAD (95 atoms): 1,501 s on 8 vCPUs (AMD EPYC).", "tighter r²SCAN relaxations of the phases in our DFT code (95 atoms): 451 s on 8 vCPUs (Intel Xeon).", "r²SCAN single points in our DFT code, with a search for lower electronic states (95 atoms): 1,073 s on 8 vCPUs (AMD EPYC).", "the phases, bands and saddle relaxed again in PBEsol, in our DFT code, with steps from PET-MAD (95 atoms): 1,001 s on 8 vCPUs (AMD EPYC).", "tighter PBEsol relaxations of the phases in our DFT code (95 atoms): 419 s on 8 vCPUs (Intel Xeon).", "PBEsol single points in our DFT code, with a search for lower electronic states (95 atoms): 335 s on 8 vCPUs (Intel Xeon).", "the phases, bands and saddle relaxed again in LDA, in our DFT code, with steps from PET-MAD (95 atoms): 3,939 s on 8 vCPUs (Intel Xeon).", "tighter LDA relaxations of the phases in our DFT code (95 atoms): 903 s on 8 vCPUs (Intel Xeon).", "LDA single points in our DFT code, with a search for lower electronic states (95 atoms): 562 s on 8 vCPUs (Intel Xeon).", "HSE06 single points in our DFT code, with a search for lower electronic states (95 atoms): 3,105 s on 16 vCPUs (AMD EPYC)."]}